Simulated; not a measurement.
{"film": "Ni", "face": "Ni(111)", "precursor": "Ni(dmap)2", "co_reactants": ["CH3CH2OH"], "abbreviations": {"Hdmap": "1-dimethylamino-2-propanol, C5H13NO", "dmap": "1-dimethylamino-2-propoxide, C5H12NO"}, "about": "A calculated cycle of thermal atomic layer deposition (ALD), in growth on one face of the film itself, so it says nothing of nucleation on another material. Its values are calculated, and use a measurement only where they say so. The precursor and the process may never have been tried, and volatility wasn't calculated. * marks an adsorbed species, (g) a gas and (s) a solid. Formulas show which atoms are joined, and no multiple bonds.", "caveat": "In rev-vdW-DF2's tests of this slab with Cl, CO and an adatom, a finer k-mesh than the energies' moved an energy of adsorption by up to 0.01 eV (0.8%), a wider cell (where the site was the same) by 0.007 eV (0.4%), and more held layers by 0.01 eV (0.6%), where the percentages are of those energies' mean size. r²SCAN+rVV10 makes the clean slab a stronger magnet than rev-vdW-DF2 does (0.81 μB an atom against 0.65), and can stand apart on it: counted from CH₄ and H₂, it puts a C atom 0.48 eV higher, against at most 0.13 on the pure metals without spin.", "series": ["Thermal ALD on Ni(111) with CH3CH2OH, in which the metal's precursor changes", "Thermal ALD on Ni(111) from Ni(dmap)2, in which the co-reactant changes", "Thermal ALD from Ni(dmap)2 and CH3CH2OH, in which the film or its face changes"], "conditions": "Ni(dmap)2 at 10 Pa for 2 s, then CH3CH2OH at 100 Pa for 10 s, each followed by 5 s in vacuum.", "method": {"slab": "The slab was cut from the crystal at rev-vdW-DF2's lattice (a = 3.497 Å), and is 6.1 Å thick, with its lowest 50% of atoms held. It's a magnet in rev-vdW-DF2, with up to 0.7 μB on an atom, and the learned potentials that proposed its structures take no spin.", "dft": "Plane-wave PAW DFT in our DFT code. Each adsorbed fragment and each step was calculated alone on a slab about 11 to 14 Å wide. Learned potentials proposed poses and paths, and rev-vdW-DF2 gave the structures and the adsorbates' harmonic vibrations. r²SCAN+rVV10, optB88-vdW and RPBE are single points on those. optB88-vdW is close kin to rev-vdW-DF2, so their agreement shows little. RPBE has no dispersion, and can leave a molecule unbound on those structures, which acts as a false barrier to its landing, so its kinetics means little for bulky precursors.", "network": "The steps were listed by rule: the loss of each ligand, the scissions of small fragments, chosen transfers of H and of ligands, and the ways to volatile products. A step outside that list may be faster. A metal complex or silane that any of our cycles doses is taken only in the pose in which it lands, even where a step makes it on the face. Some have a form that is lower by 0.2 to about 2 eV, so such a step can be far too slow. A larger ligand breaks down only by the one or two routes that a rough search with the learned potential PET-MAD found easiest, and takes H in one order. That choice matters: for one Ru precursor, adding other cycles' carbon fragments cut the growth 7 to 600 times, and the precursor's own deposition thousands of times.", "rates": "Harmonic transition-state theory, on the adsorbates' own modes less a saddle's lowest, with those under 50 cm⁻¹ raised to that, and ideal gases with their full entropy. There's no tunnelling, and equivalent paths count once. Diffusion and a molecule's landing in its adsorbed state are assumed to have no barrier. An atom joins or leaves a solid, with no barrier, as a bare adatom. On a flat face a lone one usually lies well above the solid, so the last ligand may leave more easily at a real step or island. A metal atom can also do so with one of the face's O, as at a kink, and in a further run with one halogen. Either can give etching, which may or may not be real. Where DFT's layers of a compound film's own elements, or of Al or Zn, gather into islands, atoms also pass straight between those and the solids, which can speed etching as well as growth, though a step's values are a lone adatom's. Other atoms first have to leave theirs.", "simulation": "Our own mean-field rate equations, with 15 sites a nm² and nothing fitted to measurements, ran from the clean face for up to 100 cycles. Residues can go on building up for thousands, so even a growth that isn't marked as still changing may later fall, or stop. By-products never return, one with a metal, Si or B but no C or H leaves no faster than its vapour pressure in that functional allows (where it isn't also a reactant, and the calculated solids and 100 Pa of O2 can make it up; RPBE's is often many powers of ten above the others', and can give false etching), and the face keeps its structure. In a cycle, residues stay on top and block the face, and a solid that their chemical potentials favour is only noted. The precursor was also run by itself, on the steps that all its cycles on this face share, and once more with its metal's carbides, nitrides, oxides and phosphides free to grow and one atomic layer of the film within reach. Any carbon of its own can also become graphite, with no barrier, in a third such run, and in no other. In those three its own O, and its N except on a nitride, are crowded as its other fragments are. No other solid has a surface of its own, so the model can miss the growth of an oxide that ends a real window. The cycles ended sooner only where they repeated exactly, or were very slow to integrate. Any others are marked as still changing if their deposit varied by over 5% plus 0.005 atoms a nm² in the last 30, unless they swing. A swing's mean can depend on the time steps. Bare foreign adatoms that are under 1e-20 a site name no solid, unless the face also holds islands of them, or bare carbon chains.", "crowding": "A fragment's binding weakens as in DFT's layers of it, or of one with the same two or more atoms other than H, and steeply beyond the densest, which a small cell can make too sharp for a large ligand. Any other, and NH3, is raised by the layer's spreading pressure times its van der Waals footprint, and if it's volatile by at most its binding. Any attraction in DFT's layers is left out, unless single atoms gather into islands. A gas with a calculated vapour pressure counts as volatile above 1e-4 Pa, a sharp switch that can itself start or stop the growth. Only this cycle's own layers lend their curves, so another cycle on this face may crowd the same fragment differently. A molecule that may lie on top of the layer takes almost no room, so one that evaporates slowly can pile up past a layer. A metal complex's saddle is raised as its reactants are, and any other by the mean of its two sides. There are no hydrogen bonds between unlike species, so NH3 and H2O are hindered too much. In 5678 of our rev-vdW-DF2 calculations of a fragment or a saddle in a layer of another, made after this rule was chosen, the mean rise was 0.52 eV, and 0.80 eV by this rule, whose mean error was 0.50 eV (77% of the rises' mean size). 40% of those layers were of O, CO, Cl or F, and 75% on pure metals. A full layer can jam, since a step's products need their whole size in it, which can give a false lack of growth. Growth can be very sensitive to those sizes: making one residue 7% smaller cut one cycle's a hundredfold, and giving fragments that differ only in H their own sizes, in place of one, moved some onsets by over 200 K, in several functionals alike. The model also assumes that H crowds only H, that bare metal atoms crowd only each other, that a co-reactant's own O, N, halogen, Si, B, Al or Zn species crowd only each other (but for O beside a halide or oxide precursor), and that all the rest crowd each other. In DFT's layers those groups do crowd each other. The assumption stands in for a real layer's defects and for reactions on top of it, so the groups' amounts can add up to more than a real face holds. One further run has a single group. Where a layer was calculated in two cells, and its lone fragment binds more strongly in the wider one than in the narrower, that gain is left out, as is any smaller repulsion."}, "checks_against_measurements": ["This model missed our pass mark against published processes (70% of each outcome right, and temperatures within 50 K, better than guessing their median and 75% in order). So did an earlier version, whose cases guided its changes. It ran at its own doses, on flat faces, and is fitted to no case, but wasn't built blind to any. Growth counted, self-limited or not, at any temperature that the paper tried, unless one foreign solid stayed favoured. The figures are rev-vdW-DF2's. Its new cases are too few for a pass. Of 6 processes that grew the metal, it grew it in 3, but all of those are just old cases with one more dose. In 6 that grew an oxide or a nitride, it grew no metal, but nothing else either. For 7 precursors, its temperatures of decomposition were a mean 219 K from the published ones (42% of the absolute temperature; +162 K with its sign), or 120 K (23%; +40 K) if their carbon can become graphite, against 85 K for guessing their median. Many of the published ones are only upper bounds, and one is disputed. On the old cases, which are no test of the changes, it grew the metal in 19 of the 24 that did (RPBE in 4, and rev-vdW-DF2 in 2 if every adsorbate crowds every other), and wrongly in 3 of the 11 that didn't. It was off by 78 K (16%; +58 K) in 18 lowest reported temperatures of growth, against 47 K for guessing, and by 267 K (50%; +255 K) in 8 of decomposition, or 126 K (24%; +37 K) with graphite, against 86 K. Temperatures outside 50 to 650 °C count as those ends, and without graphite 9 of the 15 precursors didn't decompose below 650 °C. Most of the processes that grew the metal burn the ligands of Ru, Rh or Ir, and none confirms the model's growth from a chloride, or of a silicide or an aluminide.", "The model also missed our pass mark on published processes for Co, Cu, Ni, Pt, W and four nitrides, with no silicide or aluminide among them. They were listed beforehand, but the model was then changed after runs on closely related cycles, and a few weren't calculated. In rev-vdW-DF2 it grew the metal in 13 of 15 that did (7 if every adsorbate crowds every other, and 4 in RPBE), though two of those were only a Cu precursor's own decomposition. The count stayed at 13 until more of nitrogen's steps were added, which made it 14, but that came after these results had been seen, so the gain is no test. It grew the metal in just 2 of 12 more that had been set aside as poorer tests. It grew a conducting nitride in 2 of 10 that did, and only from 450 °C. Of 28 that gave an oxide, another nitride or nothing, it wrongly grew the conductor in 11 (4 with that crowding), and nothing in 14. With O₂ or O₃ as the only co-reactant, all 12 processes of Co, Cu, Ni and W really gave oxides, but it gave the metal in 7. It was off by a mean 122 K (23% of the absolute temperature; +89 K with its sign) in 11 lowest reported temperatures of growth, most of all on the nitrides, against 79 K for guessing their median. In 11 temperatures of decomposition, many only bounds and none on Cu or Ni, it was off by 264 K (51%; +264 K), or 135 K (26%; +84 K) with graphite, against 66 K. Those figures count as 650 °C the 2 that didn't grow below that, and the 7 that didn't decompose (1 with graphite).", "Against the tabulated enthalpies of 26 whole reactions of 12 precursors (halides, carbonyls and RuO₄), for each molecule of precursor, the mean absolute error was 1.57 eV (47% of the mean size) in rev-vdW-DF2, 1.59 (47%) in r²SCAN+rVV10, 1.94 (57%) in optB88-vdW and 1.76 (52%) in RPBE. Every one was too far uphill in every method, so the methods' spread doesn't show this error. VASP repeated three of them in all but RPBE, and was a further 0.05 to 0.36 eV uphill (2% to 13% of the error). In rev-vdW-DF2, 93 differences between them of over 0.3 eV (5.1 on average) were 15% off, and 95% had the right sign. So rev-vdW-DF2 missed our pass mark (0.5 eV and 15%). For 3 that burn two precursors' ligands, the mean absolute error was 5.53 eV (8.9% of the mean size) in rev-vdW-DF2, 4.46 (7.1%) in r²SCAN+rVV10, 5.67 (9.1%) in optB88-vdW and 4.88 (7.8%) in RPBE. So rev-vdW-DF2 missed our pass mark (the same).", "Against 15 barriers of small molecules on Ru, Rh, Ir and NiAl, derived from measurements (three are those of functionals that match molecular beams, one of them RPBE), the mean absolute error was 0.41 eV (46% of the mean size) in rev-vdW-DF2, 0.50 (55%) in r²SCAN+rVV10, 0.35 (39%) in optB88-vdW and 0.16 (18%) in RPBE. On average rev-vdW-DF2 put the 7 from the gas 0.56 eV (77%) too low, the 5 splittings on the surface 0.29 eV (31%) too low and the 3 recombinations 0.28 eV (22%) too high. In rev-vdW-DF2, 29 differences between them of over 0.2 eV (0.87 on average) were 58% off, and 86% had the right sign. So rev-vdW-DF2 missed our pass mark (0.2 eV and 25%, with differences under 50% off and 85% right in sign). RPBE met it. Trends between faces are barely tested. No measured case had a halogen, a precursor or a large ligand, or was on Mo or a silicide.", "Against 9 binding energies of H, O and small molecules on Ru, Rh and Ir, derived from measurements, the mean absolute error was 0.33 eV (29% of the mean size) in rev-vdW-DF2, 0.49 (43%) in r²SCAN+rVV10, 0.33 (29%) in optB88-vdW and 0.29 (25%) in RPBE. In rev-vdW-DF2, all of them were too strong. RPBE's error is mostly that of NH₃ and two alkanes, which it binds too weakly or not at all. In rev-vdW-DF2, 7 differences between them of over 0.2 eV (0.61 on average) were 25% off, and 100% had the right sign. So rev-vdW-DF2 missed our pass mark (0.2 eV and 25%, with differences under 50% off and 85% right in sign). Trends between faces are barely tested. No measured case had a halogen, a precursor or a large ligand, or was on Mo or a compound."], "this_network": {"fragments": 84, "steps": {"with a saddle": 131, "with no saddle on their lowest proposed path": 2}, "layers": 17}, "how_steps_are_given": "Each functional's list is the reaction energy and the barrier (electronic, in eV), and log10 of the rate constant per second at 200, 300 and 400 °C. All are for the bare face, and count from reactants that lie apart, so crowding changes them. A rate is the constant times each reactant's coverage, and a landing's is for one site at its dose's pressure. The bonds and the prefactor are rev-vdW-DF2's, and the prefactor goes with the electronic barrier at 300 °C. The lists of fastest steps rank only scissions, chosen transfers and desorption, and not additions or most other reverse steps, which may be faster.", "cycle": {"simulation": "rev-vdW-DF2's at 400 °C", "outcome": "unlimited growth, with solid C favoured; the precursor by itself deposits more if its residues can form Ni3C (which is unstable to its elements at 300 °C, and so stands for an impure film)", "its last cycle's balance for each Ni atom, to two figures, without traces but with side reactions, which an endless supply of gas can make huge": "Ni(dmap)2(g) + 1.7 CH3CH2OH(g) → Ni(s) + 2 CH3N(CH3)CH2C(CH3)O(g) + 0.78 CH2CHOH(g) + 0.89 CH3CHO(g) + 2.8 H2(g)", "route": "One closed route along that cycle's net flows, for one unit of Ni. Others run beside it, so its net reaction needn't be the balance. On balance this route takes up no CH3CH2OH.", "net": {"reaction": "Ni(dmap)2(g) → Ni(s) + 2 CH3N(CH3)CH2C(CH3)O(g) + H2(g)", "electronic energy, and free energy at 200, 300 and 400 °C with each gas at 1 bar, in eV": {"rev-vdW-DF2": [1.03, -1.21, -1.61, -2.01], "r²SCAN+rVV10": [1.39, -0.84, -1.24, -1.64], "optB88-vdW": [1.13, -1.11, -1.51, -1.9], "RPBE": [0.17, -2.07, -2.47, -2.86]}, "agreement": "The functionals agree on the sign at 300 °C, where they differ by up to 1.23 eV, or 72% of its mean size.", "by_other_methods": {"about": "Enthalpy at 298 K, partly from measurement. The gases and the solid's free atoms are in each method, in Gaussians, with rev-vdW-DF2's vibrations. The atoms condense by their elements' measured enthalpies of sublimation (CRC Handbook, 2000), and a compound forms from its elements in rev-vdW-DF2. It has no spin–orbit coupling, whose lowering of a heavy atom would put deposition further downhill. No rate or simulation uses it. Against the tabulated enthalpies of 12 reductions of gaseous halides and oxides by H₂, the mean absolute error was 0.46 eV (20% of the mean size) in ωB97M-V, 0.55 (23%) in ωB97M(2) and 0.35 (15%) in CCSD(T). So ωB97M-V missed our pass mark (0.5 eV and 15%). On the 26 reactions by which the slabs' methods were checked, the mean absolute error was 0.72 eV (21% of the mean size) in ωB97M-V, 0.85 (25%) in ωB97M(2) and 0.32 (9.4%) in CCSD(T). On the 3 that burn ligands, the mean absolute error was 1.68 eV (2.7% of the mean size) in ωB97M-V, 1.68 (2.7%) in ωB97M(2) and 0.32 (2.1%) in CCSD(T) (on the 1 that gave a value). No scored case had Rh or Ir. The double hybrid ωB97M(2) can break down on Ni and Co complexes: it gives 4.0 eV for Ni(CO)4 → Ni + 4 CO, over twice CCSD(T)'s 1.9. No scored case had Co.", "enthalpy_at_25_°C_eV": {"CCSD(T)": 1.46, "ωB97M-V": 0.66, "ωB97M(2)": 1.64}}}, "doses": [{"dose": "Ni(dmap)2", "sum": "Ni(dmap)2(g) → Ni(s) + 2 CH3N(CH3)CH2C(CH3)O(g) + H2(g)", "steps": [{"step": "Ni(dmap)2(g) → Ni(dmap)2*", "rev-vdW-DF2": [-2.28, 0.0, 3.7, 3.7, 3.6], "r²SCAN+rVV10": [-2.98, 0.0, 3.7, 3.7, 3.6], "optB88-vdW": [-2.53, 0.0, 3.7, 3.7, 3.6], "RPBE": [0.22, 0.22, -3.9, -3.4, -3.0]}, {"step": "Ni(dmap)2* → Ni(CH3N(CH3)CH2C(CH3)O)(dmap)* + H*", "rev-vdW-DF2": [-0.42, 0.79, 7.4, 8.6, 9.5], "r²SCAN+rVV10": [-0.34, 1.04, 4.7, 6.4, 7.7], "optB88-vdW": [-0.31, 0.86, 6.6, 8.0, 9.0], "RPBE": [0.09, 0.63, 9.1, 10.0, 10.7], "bonds_at_the_saddle": "C–H 1.68 Å", "log10_prefactor": 15.6}, {"step": "Ni(CH3N(CH3)CH2C(CH3)O)(dmap)* → Ni(dmap)* + CH3N(CH3)CH2C(CH3)O*", "note": "Its lowest proposed path had no saddle. Any further barrier is the height of a pose on that path over the lowest one.", "rev-vdW-DF2": [0.13, 0.61, 7.5, 8.7, 9.6], "r²SCAN+rVV10": [0.05, 0.53, 8.3, 9.4, 10.2], "optB88-vdW": [0.16, 0.57, 7.9, 9.0, 9.9], "RPBE": [-0.26, 0.49, 8.8, 9.8, 10.5], "log10_prefactor": 14.1}, {"step": "Ni(dmap)* → Ni(CH3N(CH3)CH2C(CH3)O)* + H*", "rev-vdW-DF2": [0.11, 0.9, 5.8, 7.2, 8.2], "r²SCAN+rVV10": [0.34, 1.04, 4.4, 6.0, 7.2], "optB88-vdW": [0.17, 0.95, 5.3, 6.8, 7.8], "RPBE": [0.05, 0.99, 4.9, 6.4, 7.5], "bonds_at_the_saddle": "C–H 1.62 Å", "log10_prefactor": 15.1}, {"step": "Ni(CH3N(CH3)CH2C(CH3)O)* → Ni* + CH3N(CH3)CH2C(CH3)O*", "rev-vdW-DF2": [0.37, 0.68, 3.7, 4.9, 5.8], "r²SCAN+rVV10": [0.16, 0.35, 7.2, 7.8, 8.2], "optB88-vdW": [0.4, 0.71, 3.4, 4.7, 5.6], "RPBE": [1.12, 1.53, -5.4, -2.6, -0.6], "bonds_at_the_saddle": "Ni–O 2.56 Å", "log10_prefactor": 10.9}, {"step": "CH3N(CH3)CH2C(CH3)O* → CH3N(CH3)CH2C(CH3)O(g)", "times": "2", "rev-vdW-DF2": [1.6, 1.6, 3.7, 6.5, 8.5], "r²SCAN+rVV10": [2.11, 2.11, -1.7, 2.1, 4.8], "optB88-vdW": [1.68, 1.68, 2.9, 5.9, 7.9], "RPBE": [-0.38, 0.0, 13.0, 13.1, 13.1], "log10_prefactor": 20.6}, {"step": "2 H* → H2*, with no saddle by assumption", "note": "Many starts of H2* fell apart as they relaxed on the learned potential PET-MAD, so the simulation lets it split and rejoin with no saddle, beside any path that has one. DFT didn't test that.", "reaction_energy_eV": {"rev-vdW-DF2": 0.82, "r²SCAN+rVV10": 0.85, "optB88-vdW": 0.79, "RPBE": 0.76}}, {"step": "H2* → H2(g)", "rev-vdW-DF2": [0.26, 0.26, 11.8, 12.2, 12.4], "r²SCAN+rVV10": [0.35, 0.35, 10.9, 11.4, 11.7], "optB88-vdW": [0.2, 0.2, 12.5, 12.7, 12.9], "RPBE": [0.0, 0.0, 13.0, 13.1, 13.1], "log10_prefactor": 14.4}, {"step": "Ni* → Ni(s)", "reaction_energy_eV": {"rev-vdW-DF2": -1.17, "r²SCAN+rVV10": -1.26, "optB88-vdW": -1.11, "RPBE": -1.05}}]}]}, "competing_reactions": {"fastest_steps_of_each_reactant_and_ligand": {"Ni(dmap)2*": [{"step": "Ni(dmap)2* → Ni(CH3N(CH3)CH2C(CH3)O)(dmap)* + H*", "values": "as above"}, {"step": "Ni(dmap)2* → Ni(CH3N(CH2)CH2CH(CH3)O)(dmap)* + H*", "rev-vdW-DF2": [-0.37, 0.81, 5.6, 6.8, 7.7], "r²SCAN+rVV10": [-0.42, 0.89, 4.8, 6.2, 7.2], "optB88-vdW": [-0.21, 0.92, 4.5, 5.9, 6.9], "RPBE": [0.2, 1.14, 2.1, 4.0, 5.3], "bonds_at_the_saddle": "C–H 1.53 Å", "log10_prefactor": 14.0}, {"step": "Ni(dmap)2* + H* → Ni(dmap)* + Hdmap*", "note": "Its top is the highest of several saddles.", "rev-vdW-DF2": [0.39, 0.95, 4.1, 5.8, 7.0], "r²SCAN+rVV10": [0.66, 1.14, 2.0, 4.1, 5.5], "optB88-vdW": [0.41, 0.99, 3.7, 5.4, 6.7], "RPBE": [-0.14, 1.03, 3.2, 5.0, 6.3], "bonds_at_the_saddle": "Ni–O 1.96 Å, O–H 1.44 Å", "log10_prefactor": 14.1}, {"step": "Ni(dmap)2* → Ni(dmap)2(g)", "rev-vdW-DF2": [2.28, 2.28, -6.0, -1.9, 1.1], "r²SCAN+rVV10": [2.98, 2.98, -13.4, -7.9, -4.1], "optB88-vdW": [2.53, 2.53, -8.7, -4.0, -0.8], "RPBE": [-0.22, 0.0, 13.0, 13.1, 13.1], "log10_prefactor": 18.2}], "CH3CH2OH*": [{"step": "CH3CH2OH* → CH3CH2OH(g)", "rev-vdW-DF2": [0.65, 0.65, 9.9, 10.9, 11.6], "r²SCAN+rVV10": [0.83, 0.83, 8.0, 9.4, 10.3], "optB88-vdW": [0.73, 0.73, 9.1, 10.3, 11.1], "RPBE": [-0.07, 0.0, 13.0, 13.1, 13.1], "log10_prefactor": 16.7}, {"step": "dmap* + CH3CH2OH* → Hdmap* + CH3CH2O*", "rev-vdW-DF2": [0.21, 0.4, 7.9, 8.6, 9.0], "r²SCAN+rVV10": [0.37, 0.42, 7.7, 8.4, 8.9], "optB88-vdW": [0.21, 0.39, 8.1, 8.7, 9.1], "RPBE": [0.08, 0.51, 6.8, 7.6, 8.2], "bonds_at_the_saddle": "O–H 1.45 Å, O–H 1.05 Å", "log10_prefactor": 12.1}, {"step": "CH3CH2OH* → CH3CHOH* + H*", "rev-vdW-DF2": [0.07, 0.77, 6.4, 7.5, 8.3], "r²SCAN+rVV10": [0.12, 0.95, 4.4, 5.9, 6.9], "optB88-vdW": [0.15, 0.87, 5.3, 6.6, 7.6], "RPBE": [0.38, 0.88, 5.2, 6.5, 7.5], "bonds_at_the_saddle": "C–H 1.60 Å", "log10_prefactor": 14.3}], "dmap*": [{"step": "dmap* + CH3CH2OH* → Hdmap* + CH3CH2O*", "values": "as above"}, {"step": "dmap* → CH3N(CH3)CH2C(CH3)O* + H*", "rev-vdW-DF2": [0.16, 0.87, 5.5, 6.9, 7.9], "r²SCAN+rVV10": [0.29, 1.0, 4.2, 5.8, 7.0], "optB88-vdW": [0.25, 0.97, 4.5, 6.1, 7.2], "RPBE": [0.39, 1.01, 4.1, 5.7, 6.8], "bonds_at_the_saddle": "C–H 1.50 Å", "log10_prefactor": 14.6}, {"step": "dmap* → CH3N(CH2)CH2CH(CH3)O* + H*", "rev-vdW-DF2": [0.04, 0.88, 5.1, 6.4, 7.4], "r²SCAN+rVV10": [0.11, 0.9, 4.9, 6.3, 7.3], "optB88-vdW": [0.13, 0.99, 3.9, 5.5, 6.6], "RPBE": [0.28, 1.08, 2.9, 4.6, 5.9], "bonds_at_the_saddle": "C–H 1.53 Å", "log10_prefactor": 14.2}]}, "the_precursor_alone": {"about": "One dose and purge of the precursor on the clean face at 400 °C, in rev-vdW-DF2's simulation.", "gases_given_off_less_taken_up_per_nm2": {"CH3N(CH3)CH2C(CH3)O(g)": 92, "H2(g)": 63, "Ni(dmap)2(g)": -48, "HCN(g)": 3.1, "CO(g)": 2.8, "CO2(g)": 0.14, "C2H2(g)": 0.03}, "left_on_each_nm2": {"C2*": 4.7, "C*": 0.093}, "one_of_its_routes": "Ni(dmap)2(g) → Ni(s) + 2 CH3N(CH3)CH2C(CH3)O(g) + H2(g)", "steps": [{"step": "Ni(dmap)2(g) → Ni(dmap)2*", "values": "as above"}, {"step": "Ni(dmap)2* → Ni(CH3N(CH3)CH2C(CH3)O)(dmap)* + H*", "values": "as above"}, {"step": "Ni(CH3N(CH3)CH2C(CH3)O)(dmap)* → Ni(dmap)* + CH3N(CH3)CH2C(CH3)O*", "values": "as above"}, {"step": "Ni(dmap)* → Ni(CH3N(CH3)CH2C(CH3)O)* + H*", "values": "as above"}, {"step": "Ni(CH3N(CH3)CH2C(CH3)O)* → Ni* + CH3N(CH3)CH2C(CH3)O*", "values": "as above"}, {"step": "CH3N(CH3)CH2C(CH3)O* → CH3N(CH3)CH2C(CH3)O(g)", "times": "2", "values": "as above"}, {"step": "2 H* → H2*, with no saddle by assumption", "values": "as above"}, {"step": "H2* → H2(g)", "values": "as above"}, {"step": "Ni* → Ni(s)", "values": "as above"}]}, "by_thermodynamics": {"about": "Each reactant's most favourable overall reaction by itself or with the film, whatever its rate, among the calculated solids and this network's gases, by rev-vdW-DF2's free energy at 300 °C.", "Ni(dmap)2": {"reaction": "Ni(dmap)2(g) → Ni(s) + 3 C(s) + CO2(g) + N2(g) + 6 CH4(g)", "electronic energy, and free energy at 200, 300 and 400 °C with each gas at 1 bar, in eV": {"rev-vdW-DF2": [-3.19, -8.85, -9.89, -10.92], "r²SCAN+rVV10": [-3.03, -8.68, -9.73, -10.75], "optB88-vdW": [-3.25, -8.9, -9.94, -10.97], "RPBE": [-5.11, -10.76, -11.8, -12.83]}, "agreement": "The functionals agree on the sign at 300 °C, where they differ by up to 2.07 eV, or 20% of its mean size."}, "CH3CH2OH": {"reaction": "CH3CH2OH(g) → 1/2 CO2(g) + 3/2 CH4(g)", "electronic energy, and free energy at 200, 300 and 400 °C with each gas at 1 bar, in eV": {"rev-vdW-DF2": [-0.68, -1.36, -1.48, -1.6], "r²SCAN+rVV10": [-0.68, -1.36, -1.48, -1.6], "optB88-vdW": [-0.71, -1.4, -1.52, -1.63], "RPBE": [-0.92, -1.61, -1.72, -1.84]}, "agreement": "The functionals agree on the sign at 300 °C, where they differ by up to 0.24 eV, or 15% of its mean size."}}, "decomposition_in_the_gas": {"method": "Single points in Gaussian bases in our DFT code, on PBE0-D3(BJ) structures, for the single steps that a search with the learned potential OrbMol-v2 found likeliest. Saddles have transition-state theory's rates, and bonds that break without one a ceiling, from rejoining at every collision. The rates are for 10 Pa of the vapour in 100 Pa of N2, and are forward ones alone, so less is lost where the products rejoin. Surfaces, chains and routes of several steps aren't counted, and can be far faster. Against 5 measured rates of silanes' and aluminium alkyls' eliminations at high pressure, the rates were off by a mean factor of 18.1 in ωB97M-V, 19.8 in PBE0-D3(BJ) and 86.0 in r²SCAN-D4. As free-energy barriers, in ωB97M-V, 8 differences between them of over 0.2 eV (0.68 on average) were 29% off, and 100% had the right sign. So ωB97M-V missed our pass mark (tenfold, with differences under 50% off and 85% right in sign). No transition metal's rate was checked, nor the slowing at low pressure. These rates aren't in the simulation.", "Ni(dmap)2": {"fastest_at_400_°C": "Ni(dmap)2 → NiH(dmap) + CH3N(CH3)CH2C(CH3)O", "doubts": ["Some of these results are doubtful; see the notes after them."], "log10 of the calculated channels' forward rate per second at 200, 300 and 400 °C": {"ωB97M-V": [-4.7, -1.4, 0.9], "PBE0-D3(BJ)": [-3.3, -0.3, 1.9], "r²SCAN-D4": [-3.3, 0.2, 2.5], "ωB97M(2)": [-8.7, -3.2, 0.1], "CCSD(T)": [-6.8, -1.6, 0.8]}, "notes_on_the_results": {"doubts": ["The total lacks Ni(dmap)2 → Ni(dmap)(CH3) + CH3N(CH3)CH2CHO, which has no rate but may be faster.", "The fastest channel, Ni(dmap)2 → NiH(dmap) + CH3N(CH3)CH2C(CH3)O, needs a change of spin, so its real rate may be lower by many powers of ten.", "ωB97M-V's energy of Ni(dmap)2 → NiH(dmap) + CH3N(CH3)CH2C(CH3)O is 44 kJ/mol below CCSD(T)'s 293 (both electronic), so the main value is unsure.", "The energy of Ni(dmap)2 → NiH(dmap) + CH3N(CH3)CH2C(CH3)O by ωB97M(2) lies 49 kJ/mol outside the other functionals' 243 to 262 (all electronic). Either side may be wrong."]}}, "CH3CH2OH": {"fastest_at_400_°C": "CH3CH2OH → C2H4 + H2O", "log10 of the calculated channels' forward rate per second at 200, 300 and 400 °C": {"ωB97M-V": [-16.4, -11.2, -7.5], "PBE0-D3(BJ)": [-16.1, -10.9, -7.2], "r²SCAN-D4": [-14.7, -9.7, -6.2], "ωB97M(2)": [-16.9, -11.6, -7.8], "CCSD(T)": [-17.1, -11.8, -7.9]}}}}, "simulated_growth": {"about": "Simulated every 25 °C. Growth is the metal's atoms a nm² in the last cycle, and counts from 0.15. It's unlimited, as in chemical vapour deposition, if it's over 30 or if a dose of the precursor by itself still deposits over a quarter as much after 200 to 1,900 s of it, on the shared steps, which lack any traps or routes that this cycle's add. That deposit may then still be changing, by tenfold or more. What one reactant deposits otherwise is named at about that share, and etching is a net loss of the metal. Such rates assume an endless supply of gas. Self-limited growth needn't be saturated, since the cycle may clear the residues that stop a reactant by itself. A window is where growth is self-limited, the metal's share of the deposit is within 9 at.% of the film's, the precursor doesn't go on depositing with its residues, and no foreign solid is named. One is named only if it's favoured at the end of every dose (in unlimited growth, of the precursor's), among the elements and the incomplete set of compounds, nearly all binary, that were calculated. The face also has to hold over one atom a nm² of each of its foreign elements, even if only in whole ligands, so a solid may be favoured within a window too. Of several, the one that gains most for each of its atoms is named, though another may be more stable. All four functionals put every checked deposition from a halide, a carbonyl or RuO4 too far uphill, by about half of its enthalpy's mean size, so a lack of growth, or etching, may be false even where they agree.", "doubt": "With no Hubbard U, rev-vdW-DF2 forms NiO from its elements with a static energy of -1.50 eV, 40% less in size than r²SCAN+rVV10's -2.51, so it may miss an oxide. The precursor's carbon has no sink in the model's main runs, so any that stays shuts the face, and limits the growth by assumption. A lack of deposition by the precursor alone, or a window's upper end, is therefore no sign that it's stable. In the other limit, if its carbon can also become graphite with no barrier, which may be too easy, the precursor alone first goes on depositing at 150 °C in rev-vdW-DF2. Only bare C atoms and chains become graphite, so any other fragments can jam the face, and delay that by over 100 K. ", "rev-vdW-DF2": {"outcomes": {"50 to 150 °C": "no growth of Ni, with solid C favoured", "175 to 375 °C": "no growth of Ni, with solid C favoured; the precursor by itself deposits more if its residues can form Ni3C (which is unstable to its elements at 300 °C, and so stands for an impure film)", "400 to 650 °C": "unlimited growth, with solid C favoured; the precursor by itself deposits more if its residues can form Ni3C (which is unstable to its elements at 300 °C, and so stands for an impure film)"}, "°C": [100, 150, 200, 250, 300, 350, 400], "Ni in a cycle": [0, 0, 0, 0.015, 0.027, 0.083, 0.23], "Ni from the precursor alone, with no sink for its carbon": [0, 0, 0, 0.0098, 0.024, 0.048, 0.12], "the same if its residues can form solids": [0, 0, 0.37, 0.51, 0.67, 0.75, 0.88], "Ni from the precursor alone, if its residues can form solids, and its carbon graphite, with no barrier": [0, 0.19, 0.34, 0.46, 0.6, 0.7, 0.84], "still_changing_in_the_last_cycle": "75 and 225 to 250 °C", "earlier_cycles_that_did_grow_where_the_last_doesn't,_if_ten_or_more": {"75 °C": 50, "100 °C": 12, "250 °C": 33, "275 °C": 25, "300 °C": 10}, "C left in broken ligands by its first dose": [11, 11, 11, 9.6, 7.8, 8.6, 9.5], "at_375_°C_where_the_cycles_give_no_growth": {"left_on_each_nm2": {"C2*": 4.7, "C*": 0.08}, "most_limiting_step": "Ni(dmap)2* → Ni(CH3N(CH3)CH2C(CH3)O)(dmap)* + H*, in the dose and purge of Ni(dmap)2. Its barrier on the bare face is 0.79 eV. Made ten times faster both ways, it raises the growth a few cycles later from 0.14 to 1.4, the most of 17 tried that pile up no residue. Over the last 20 of 200 more cycles the mean growth is 1.4 with that haste, and 0.14 without."}}, "r²SCAN+rVV10": {"outcomes": {"50 to 650 °C": "no growth of Ni, with solid C favoured"}, "°C": [100, 150, 200, 250, 300, 350, 400], "Ni in a cycle": [0, 0, 0, 0.0077, 0, 0, 0], "Ni from the precursor alone, with no sink for its carbon": [0, 0, 0, 0, 0, 0, 0], "Ni from the precursor alone, if its residues can form solids, and its carbon graphite, with no barrier": [0.021, 0.028, 1.9, 11, 120, 1100, 7400], "C left in broken ligands by its first dose": [11, 12, 11, 9.3, 9.0, 9.1, 9.5], "at_400_°C_where_the_cycles_give_no_growth": {"left_on_each_nm2": {"C2*": 4.7, "C*": 0.052}, "most_limiting_step": "C2H2* → C2H2(g), in the dose and purge of CH3CH2OH. Its barrier on the bare face is 2.99 eV. Made ten times faster both ways, it raises the growth a few cycles later from 0.004 to 0.033, the most of 36 tried that pile up no residue. Over the last 20 of 200 more cycles the mean growth is 0.034 with that haste, and 0.004 without."}}, "optB88-vdW": {"outcomes": {"50 to 75 °C": "no growth of Ni, with solid C favoured", "100 °C": "self-limited growth, with solid C favoured", "125 to 150 °C": "no growth of Ni, with solid C favoured", "175 to 200 °C": "no growth of Ni, with solid C favoured; the precursor by itself deposits more if its residues can form Ni3C (which is unstable to its elements at 300 °C, and so stands for an impure film)", "225 to 325 °C": "unlimited growth, with solid C favoured; the precursor by itself deposits more if its residues can form Ni3C (which is unstable to its elements at 300 °C, and so stands for an impure film)", "350 to 650 °C": "unlimited growth, with solid C favoured"}, "°C": [100, 150, 200, 250, 300, 350, 400], "Ni in a cycle": [0.2, 0, 0.0065, 0.26, 0.74, 3.6, 12], "Ni from the precursor alone, with no sink for its carbon": [0.024, 0, 0.021, 0.27, 0.66, 3.6, 12], "the same if its residues can form solids": [0.024, 0, 0.84, 2.0, 3.5, 4.1, 4.4], "Ni from the precursor alone, if its residues can form solids, and its carbon graphite, with no barrier": [0.024, 0.25, 0.8, 1.8, 2.9, 3.6, 4.0], "still_changing_in_the_last_cycle": "100 and 250 °C", "earlier_cycles_that_did_grow_where_the_last_doesn't,_if_ten_or_more": {"125 °C": 28}, "C left in broken ligands by its first dose": [11, 11, 11, 10, 7.4, 8.9, 9.4], "at_75_°C_where_the_cycles_give_no_growth": {"left_on_each_nm2": {"CH3N(C)CH2CH(CH3)O*": 2.1, "O*": 0.34, "CH3N(C)CH2CCH*": 0.34}, "most_limiting_step": "Ni(dmap)2* → Ni(CH3N(CH3)CH2C(CH3)O)(dmap)* + H*, in the dose and purge of Ni(dmap)2. Its barrier on the bare face is 0.86 eV. Made ten times faster both ways, it raises the growth a few cycles later from 0.074 to 0.32, the most of 10 tried that pile up no residue. Over the last 20 of 200 more cycles the mean growth is 0.28 with that haste, and 0.063 without."}}, "RPBE": {"outcomes": {"50 to 650 °C": "no growth of Ni"}, "°C": [100, 150, 200, 250, 300, 350, 400], "Ni in a cycle": [0, 0, 0, 0, 0, 0, 0], "Ni from the precursor alone, with no sink for its carbon": [0, 0, 0, 0, 0, 0, 0], "Ni from the precursor alone, if its residues can form solids, and its carbon graphite, with no barrier": [0, 0, 0, 0, 0, 0, 0], "C left in broken ligands by its first dose": [0, 0, 0, 0, 0, 0, 0], "at_400_°C_where_the_cycles_give_no_growth": {"left_on_each_nm2": {}, "most_limiting_step": "Ni(dmap)2* → Ni(CH3N(CH3)CH2C(CH3)O)(dmap)* + H*, in the dose and purge of Ni(dmap)2. Its barrier on the bare face is 0.63 eV. Made ten times faster both ways, it raises the growth a few cycles later from 0.0001 to 0.00099, the most of 17 tried that pile up no residue. Over the last 20 of 200 more cycles the mean growth is 0.00099 with that haste, and 0.0001 without."}}, "rev-vdW-DF2, if every adsorbate crowds every other": {"50 to 175 °C": "no growth of Ni, with solid C favoured", "200 to 325 °C": "no growth of Ni, with solid C favoured; the precursor by itself deposits more if its residues can form Ni3C (which is unstable to its elements at 300 °C, and so stands for an impure film)", "350 to 650 °C": "unlimited growth, with solid C favoured; the precursor by itself deposits more if its residues can form Ni3C (which is unstable to its elements at 300 °C, and so stands for an impure film)"}}, "one_simulated_cycle": {"about": "Cycle 6 of rev-vdW-DF2's simulation at 400 °C, on each nm². Only the largest amounts are given.", "doses": [{"dose": "Ni(dmap)2", "gases_given_off_less_taken_up": {"CH3N(CH3)CH2C(CH3)O(g)": 0.45, "H2(g)": 0.26, "Ni(dmap)2(g)": -0.23, "HCN(g)": 0.0066, "CO(g)": 0.0066, "C2H2(g)": 0.0062}, "left_after_its_purge": {"C2*": 4.7, "C*": 0.093}}, {"dose": "CH3CH2OH", "gases_given_off_less_taken_up": {"CH3CH2OH(g)": -0.38, "H2(g)": 0.38, "CH3CHO(g)": 0.2, "CH2CHOH(g)": 0.18}, "left_after_its_purge": {"C2*": 4.7, "C*": 0.093}}]}, "simulated_window_up_to_400_°C": {"rev-vdW-DF2": "none", "r²SCAN+rVV10": "none", "optB88-vdW": "none", "RPBE": "none", "agreement": "No functional has one.", "rev-vdW-DF2, if every adsorbate crowds every other": "none", "self-limited growth, without the window's other conditions": {"rev-vdW-DF2": "none", "r²SCAN+rVV10": "none", "optB88-vdW": "100 °C", "RPBE": "none"}}}